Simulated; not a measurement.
{"formula": "K2TbTmTe4", "space_group": "P2/m", "property": "effective masses", "method": {"name": "r²SCAN+rVV10 without spin–orbit coupling or phonons, as the bare bands' conductivity masses, averaged over each edge's carriers at 300 K", "program": "Our DFT code and BoltzTraP2 26.3.1", "known_error": "We have no test with 4f electrons in the core, and in our tests against HSE06 with spin–orbit coupling, r²SCAN's mean masses were 8% off for the electrons of 12 semiconductors and 13% off for the holes of nine, which were mostly too light."}, "notes": ["A carrier's mass is the harmonic mean over directions.", "The distance to the next band is the least at one k-point, among the states within 0.1 eV of the edge.", "Spin–orbit coupling on its heavy atoms can change the masses markedly.", "Real 4f levels, which are left out, can lie within the gap, and then take the place of a band edge.", "Coordinates of k are in the reciprocal axes of the conventional cell.", "The remaining notes are on the crystal's structure and ground state.", "Tb and Tm are calculated as trivalent, with their 4f electrons held in the core, so those moments and levels are left out. Their PAW files are pslibrary's, regenerated with an added f projector that was set by agreement with VASP.", "Tm's empty 4f level may really lie below the conduction band, and narrow the gap.", "The gap in r²SCAN+rVV10 is typically 20 to 30% too narrow, by our tests.", "With spin–orbit coupling a gap in r²SCAN+rVV10 is usually too narrow, so it needn't be nearer the real one than the gap without.", "The ground state's values with spin–orbit coupling are our DFT code's without it, plus the changes that VASP finds in r²SCAN, since our DFT code can't add it with our PAW files that hold 4f electrons in the core."], "caution": "The crystal's structure or ground state is in some doubt; see the notes after the results.", "structure": {"cell": {"a": 7.688, "b": 4.436, "c": 8.494, "beta": 107.57}, "sites": [["K", "1a", 0, 0, 0], ["K", "1e", 0.5, 0.5, 0], ["Tb", "1f", 0, 0.5, 0.5], ["Tm", "1g", 0.5, 0, 0.5], ["Te", "2m", 0.2408, 0, 0.7114], ["Te", "2n", 0.2669, 0.5, 0.2905]], "relaxed_in": "r²SCAN+rVV10", "starting_structure": "a calculated one from the Alexandria database"}, "values": {"electron_mass_mₑ": 0.5, "electron_masses_by_direction_mₑ": {"along b": 0.42, "at 2° from a": 0.44, "at 2° from the normal to the ab plane": 0.77}, "electron_density_of_states_mass_mₑ": 1.1, "effective_density_of_conduction_states_at_300_K_per_cm3": 2.8e+19, "conduction_bottom_at": "zone-boundary point k = (0.5, 0.5, −0.5)", "distance_to_the_next_conduction_band_eV": 0.01, "hole_mass_mₑ": 0.51, "hole_masses_by_direction_mₑ": {"along a": 0.37, "along b": 0.37, "normal to the ab plane": 2.3}, "hole_density_of_states_mass_mₑ": 0.98, "effective_density_of_valence_states_at_300_K_per_cm3": 2.4e+19, "valence_top_at": "Γ", "distance_to_the_next_valence_band_eV": 0.0}, "ground_state": {"method": "r²SCAN+rVV10", "program": "our DFT code", "energy_above_hull_meV_per_atom": 1, "magnetic_order_without_4f_moments": "none"}, "notes_on_the_results": {"notes": ["The conduction band comes within 0.02 eV of its bottom at Γ too.", "Two bands meet at the valence top, to within 5 meV.", "The remaining notes are on the crystal's structure and ground state.", "The ground state's band edges weren't searched for again with spin–orbit coupling, so its gap with that may be too wide."]}, "run_times": {"this_property": ["Our DFT code, r²SCAN+rVV10 single point with band energies, 6 runs (8 atoms, 32 k-points): from 6 s (bands at 284 k-points) to 17 s (bands at 320 k-points) on 16 vCPUs, summing to 78 s.", "BoltzTraP2, band interpolation and Boltzmann transport (8 atoms, 5 bands, 644 irreducible k-points): 28 s on 4 vCPUs (AMD EPYC).", "Together these used 23 vCPU-minutes."]}}